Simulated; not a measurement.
{"formula": "MnTeO2", "space_group": "R-3m", "property": "orbital make-up of the electronic states", "method": {"name": "r²SCAN+U (U = 1.7 eV on Mn), with Löwdin's projections of the states", "program": "our DFT code", "known_error": "In our tests on eleven compounds of Cr to Ni, VASP's U, which acts on other orbitals than our DFT code's, gave the d states 1 to 9 points more of the valence edge, in one made the lowest empty state another band's, and moved the d states' centre up by up to 0.4 eV and the anion's p down by up to 0.6 in the five where those were compared, while another choice of orbitals often changes a share by 10 to 60% of itself."}, "notes": ["Our DFT code projects the states on free atoms' orbitals, made orthogonal by Löwdin's method, and our own script averages over energy, so counts and shares are approximate.", "A shell's centre is the mean energy of the middle 80% of its filled states, over all its element's atoms, and its marks are the means around their 10% and 90% points. Its count includes its share of the bonds, so a formally empty shell has one too.", "What a shell has below the lowest energy that is counted, as in the 2s bands of N, O and F, is left out, so its count can be short.", "Energies are from the Fermi level, and states are counted down to −12 eV, or −17 for Te 5s. A shell may have gaps between its marks, so its centre is a mean and needn't be a level. Weight in a distant band can pull a mark far out, and the centre too.", "The U lowers the filled states of the shell that it acts on and raises the empty ones, so these figures depend on its size.", "Densities of states are of both spins, and are converged to about 5%, except beside narrow peaks and in dips. Those at the Fermi level are averaged over about 0.1 eV, so beside a steep edge they take in its tail.", "The rest of the states lies in shells that aren't named, such as most elements' outer s, or in no orbital, as between the atoms. Most metals' empty p shells aren't projected on, so their neighbours' counts and shares take in part of that weight.", "These states are calculated without spin–orbit coupling, which would split Te 5p.", "The remaining notes are on the crystal's structure and ground state.", "r²SCAN+U can choose the wrong magnetic order, or give one to a crystal that really has none."], "caution": "The crystal's structure or ground state is in some doubt; see the notes after the results.", "structure": {"cell": {"a": 3.25, "c": 19.064}, "sites": [["Mn", "3a", 0, 0, 0], ["Te", "3b", 0, 0, 0.5], ["O", "6c", 0, 0, 0.3904]], "relaxed_in": "r²SCAN+U (U = 1.7 eV on Mn)", "starting_structure": "a calculated one from the Alexandria database"}, "values": {"filled_shells": {"Mn 3d": {"electrons_per_atom": 5.1, "centre_eV": -3.04, "lower_mark_eV": -5.3, "upper_mark_eV": -0.7}, "Te 5s": {"electrons_per_atom": 1.7, "centre_eV": -10.57, "lower_mark_eV": -13.0, "upper_mark_eV": -2.3}, "Te 5p": {"electrons_per_atom": 2.9, "centre_eV": -4.21, "lower_mark_eV": -6.8, "upper_mark_eV": -0.7}, "O 2p": {"electrons_per_atom": 5.1, "centre_eV": -4.04, "lower_mark_eV": -6.5, "upper_mark_eV": -1.5}}, "states_at_the_fermi_level_per_eV_per_atom": 0.28, "mean_states_per_eV_per_atom_in_ranges_from_the_fermi_level": {"−1.5 to 0 eV": 0.44, "−0.3 to 0 eV": 0.39, "0 to 0.3 eV": 0.23, "0 to 1.5 eV": 0.2}, "shares_at_the_fermi_level_percent": {"O 2p": 37, "Te 5p": 29, "Mn 3d": 25, "Te 5s": 4, "the rest": 4}, "states_at_the_fermi_level_per_eV_per_atom_of_its_element": {"Mn 3d": 0.28, "Te 5s": 0.047, "Te 5p": 0.33, "O 2p": 0.21}}, "ground_state": {"method": "r²SCAN+U", "program": "our DFT code", "energy_above_hull_meV_per_atom": 190, "magnetic_order": "antiferromagnetic", "kind_of_order_is_decided_in_this_method": false}, "notes_on_the_results": {"notes": ["Within 1.5 eV of the Fermi level the density of states, per eV and atom and averaged over about 0.1 eV, is highest (0.74) at −0.55 eV. It stays above half of that from −0.93 to −0.12 eV. Within 1.5 eV of the Fermi level it is lowest (0.17) at +0.75 eV.", "The remaining notes are on the crystal's structure and ground state.", "The magnetic order is undecided, since the lowest states are too close to rank with confidence.", "In its magnetic order, a distortion strains the crystal by up to 0.7%, which is averaged out in the structure that is given.", "The electrons with a U may settle in several states, and this is the lowest that a search found in this cell.", "The crystal comes out as a metal with its U, which suits insulators: a U favours moments, and an order of charges or orbitals that would open a gap can be missed."]}, "run_times": {"this_property": ["Our DFT code, r²SCAN+U single point with density of states (8 atoms, 847 k-points, 5,292-point k-mesh for the density of states, spin-polarised): 2.7 min on 16 vCPUs (Intel Xeon)."]}}